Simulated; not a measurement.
{"formula": "Fe3Se4", "space_group": "P-1", "property": "band gap", "method": {"name": "HSE06, without phonons or spin–orbit coupling", "program": "dft", "known_error": "In our tests HSE06 left no gap in two magnets that are measured to have one of about 1 eV or more."}, "notes": ["The calculation keeps the crystal's symmetry, so it could miss a gap that needs orbitals or charges to order, or atoms to pair.", "The remaining notes are on the crystal's structure and ground state.", "Without a U, r²SCAN can turn an insulating sulfide or selenide with moments into a metal, as r²SCAN did GaV₄S₈ in our tests, though most such metals had no gap in HSE06 either.", "r²SCAN can give a metal moments that are too large, or that the real one lacks, and can choose the wrong order."], "caution": "The crystal's structure or ground state is in some doubt; see the notes after the results.", "values": {"band_gap_eV": 0.0}, "measured": ["Measured on Fe3Se4 (C2/m): band gap 0 eV (metallic, no gap)."], "structure": {"cell": {"a": 6.545, "b": 6.56, "c": 6.767, "alpha": 95.36, "beta": 90.29, "gamma": 93.77}, "sites": [["Fe", "2i", 0.0425, 0.2262, 0.4057], ["Fe", "2i", 0.1043, 0.4475, 0.8162], ["Fe", "2i", 0.276, 0.5875, 0.4502], ["Se", "2i", 0.127, 0.8575, 0.2801], ["Se", "2i", 0.2301, 0.374, 0.1289], ["Se", "2i", 0.2721, 0.7761, 0.7792], ["Se", "2i", 0.3584, 0.2754, 0.6127]], "relaxed_in": "r²SCAN", "starting_structure": "a calculated one from the Open Quantum Materials Database"}, "ground_state": {"method": "r²SCAN", "program": "dft", "energy_above_hull_meV_per_atom": 108, "band_gap_eV": 0.0, "magnetic_order": "ferrimagnetic"}, "notes_on_the_results": {"notes": ["It isn't counted as a half-metal in HSE06: the minority spin has a gap of 0.07 eV, but the Fermi level lies at or beyond its upper edge.", "The remaining notes are on the crystal's structure and ground state.", "The crystal's relaxation began in space group R-3 with 14 atoms in the primitive cell, and didn't keep that symmetry.", "Another structure of this formula, one built by analogy with a form of Co₃Se₄, in space group Fd-3m, lies 51 meV per atom below the crystal.", "Another structure of this formula, a measured one (COD 1527086) in space group C2/m, lies 12 meV per atom below the crystal.", "Against the structure on which the magnetic orders were first compared, the lowest one's relaxation strains the crystal by up to 6.1% and shifts atoms by up to 0.27 Å."]}, "run_times": {"this_property": ["HSE06 single point with band energies, 2 runs (14 atoms, 48 k-points, bands at 14 k-points, spin-polarised): 3.7 to 4.8 min each on 16 vCPUs (Intel Xeon).", "PBEsol+U single point, 2 runs (14 atoms, 12 k-points, spin-polarised): 15 to 18 s each on 4 vCPUs (Intel Xeon).", "PBEsol+U search for the lowest filling of the orbitals (14 atoms, 12 k-points, spin-polarised, light settings): 1.8 min on 4 vCPUs (Intel Xeon).", "Together these used 2.4 vCPU-hours."]}}